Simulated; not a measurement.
{"formula": "CaMn2O4", "space_group": "Pnma", "property": "Bader charges", "method": {"name": "r²SCAN+U (U = 1.7 eV on Mn), with Bader's analysis of the density", "program": "our DFT code", "known_error": "In our tests on over 100 crystals, our DFT code's and VASP's mean charges of an element differed by 0.01 e in the median, and by about 0.3 e at most, in perchlorates, where our DFT code's match a calculation with all the electrons."}, "notes": ["Sites are numbered by element in the order of the structure's list, and are given only where an element's atoms differ by 0.05 e or more.", "A Bader charge is not an oxidation state: in a salt it's usually smaller, and in an alloy it also counts how the atoms share the space.", "Our own script averages the atoms' charges, and gives any maximum of the density on a bond between two like atoms of a non-metal or metalloid to those atoms.", "The remaining notes are on the crystal's structure and ground state.", "In our tests on oxides, the gap in r²SCAN with a U missed measured ones by 0.5 eV on average, and was about as often too wide as too narrow.", "r²SCAN+U can choose the wrong magnetic order, or give one to a crystal that really has none."], "structure": {"cell": {"a": 9.083, "b": 3.108, "c": 10.573}, "sites": [["Ca", "4c", 0.2431, 0.25, 0.1589], ["Mn", "4c", 0.0639, 0.25, 0.3908], ["Mn", "4c", 0.0784, 0.25, 0.8959], ["O", "4c", 0.0862, 0.25, 0.5692], ["O", "4c", 0.2805, 0.25, 0.838], ["O", "4c", 0.3875, 0.25, 0.5305], ["O", "4c", 0.4843, 0.25, 0.2764]], "relaxed_in": "r²SCAN+U (U = 1.7 eV on Mn)", "starting_structure": "a calculated one from the Materials Project"}, "values": {"mean_charges_e": {"Ca": 1.57, "Mn": 1.8, "O": -1.29}, "charges_of_unlike_sites_e": {"O1": -1.28, "O2": -1.33, "O3": -1.28, "O4": -1.28}, "mean_basin_volumes_Å3": {"Ca": 10.7, "Mn": 8.0, "O": 12.0}}, "ground_state": {"method": "r²SCAN+U", "program": "our DFT code", "energy_above_hull_meV_per_atom": 52, "magnetic_order": "antiferromagnetic"}, "notes_on_the_results": {"notes": ["The remaining notes are on the crystal's structure and ground state.", "The crystal lies 52 meV per atom above another structure of this formula, a measured one (COD 9012372) in space group Pbcm."]}, "run_times": {"this_property": ["Our DFT code, r²SCAN+U single point with Bader charges (28 atoms, 120 k-points, spin-polarised): 84 s on 16 vCPUs (Intel Xeon)."]}}